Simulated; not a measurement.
{"formula": "ZnFeF5·2H2O", "space_group": "Imma", "property": "infrared spectrum", "method": {"name": "r²SCAN+U (U = 2.5 eV on Fe), from the harmonic vibrations at Γ and the Born charges, with those charges from Berry phases, and with the electronic permittivity in HSE06", "program": "dft", "known_error": "In our tests of r²SCAN on 200 measured infrared and Raman lines of 41 crystals, half of the frequencies were within 1.6% and nine in ten within 7%, soft ones worst, but no intensity was compared with a measurement; none of those tests was on a magnet."}, "notes": ["In our tests HSE06's electronic permittivity was 5% below the measured one in MnO, and 7 to 25% below PBEsol+U's in four oxides.", "By symmetry, the optical modes are 9Ag + 7B1g + 8B2g + 9B3g, seen in Raman spectra alone; 12B1u + 11B2u + 10B3u, seen in infrared spectra alone; and 9Au, seen in neither.", "Only a few kinds of bond are examined in naming a mode's motion, so it may also stretch others.", "The magnetic order has less symmetry than the atoms, and the modes are averaged over its domains, so any splitting that it causes is left out.", "The lines are at their harmonic, transverse frequencies. Stability away from Γ wasn't calculated. Intensities are areas, averaged over directions and for a mole of the formula as it's written. A relative one has the largest as 100, and is null where symmetry forbids the line. Brackets give the direction of the field that is absorbed. Only the main shares of the kinetic energy are given.", "Harmonic stretches of bonds to H lie several per cent above the real ones.", "The remaining notes are on the crystal's structure and ground state.", "A measured crystal that otherwise matches it is reported with a distortion to a lower symmetry, which the calculated one lacks.", "In our tests on five chlorides and bromides, the gap in r²SCAN with a U was up to 1.5 eV too narrow. We have tested no fluoride, whose gap may be several eV too narrow.", "r²SCAN+U can choose the wrong magnetic order, or give one to a crystal that really has none."], "structure": {"cell": {"a": 7.489, "b": 10.811, "c": 6.45}, "sites": [["Zn", "4a", 0, 0, 0], ["Fe", "4c", 0.25, 0.25, 0.25], ["O", "8h", 0, 0.0565, 0.7012], ["H", "16j", 0.1044, 0.0836, 0.6239], ["F", "4e", 0, 0.25, 0.3334], ["F", "16j", 0.2058, 0.1233, 0.0451]], "relaxed_in": "r²SCAN+U (U = 2.5 eV on Fe)", "starting_structure": "a measured one from the Crystallography Open Database"}, "values": {"infrared_active_lines": 33, "strongest_line_cm-1": 3629, "its_intensity_km_per_mol": 1912, "total_intensity_km_per_mol": 6870, "highest_polar_longitudinal_frequency_cm-1": 3673, "lines": [{"frequency_cm-1": 75, "symmetry": "B1u (∥ c)", "relative_intensity": 0, "raman_active": false, "kinetic_energy": "O 71%", "motion": "shifts H₂O groups"}, {"frequency_cm-1": 91, "symmetry": "B1g", "relative_intensity": null, "raman_active": true, "kinetic_energy": "F 87%"}, {"frequency_cm-1": 91, "symmetry": "B2u (∥ b)", "relative_intensity": 2, "raman_active": false, "kinetic_energy": "O 66%, Zn 20%", "motion": "shifts H₂O groups"}, {"frequency_cm-1": 100, "symmetry": "B2u (∥ b)", "relative_intensity": 0, "raman_active": false, "kinetic_energy": "Zn 57%, O 31%"}, {"frequency_cm-1": 104, "symmetry": "Au", "relative_intensity": null, "raman_active": false, "kinetic_energy": "Zn 61%, F 20%, Fe 16%"}, {"frequency_cm-1": 106, "symmetry": "B3g", "relative_intensity": null, "raman_active": true, "kinetic_energy": "F 59%, O 38%"}, {"frequency_cm-1": 112, "symmetry": "B1u (∥ c)", "relative_intensity": 0, "raman_active": false, "kinetic_energy": "Zn 52%, F 23%"}, {"frequency_cm-1": 114, "symmetry": "B3u (∥ a)", "relative_intensity": 0, "raman_active": false, "kinetic_energy": "F 56%, Fe 39%"}, {"frequency_cm-1": 134, "symmetry": "B1u (∥ c)", "relative_intensity": 7, "raman_active": false, "kinetic_energy": "Zn 53%, F 30%"}, {"frequency_cm-1": 136, "symmetry": "Ag", "relative_intensity": null, "raman_active": true, "kinetic_energy": "O 89%", "motion": "shifts H₂O groups"}, {"frequency_cm-1": 145, "symmetry": "Au", "relative_intensity": null, "raman_active": false, "kinetic_energy": "F 71%"}, {"frequency_cm-1": 150, "symmetry": "B2u (∥ b)", "relative_intensity": 7, "raman_active": false, "kinetic_energy": "F 56%, Zn 43%"}, {"frequency_cm-1": 151, "symmetry": "B3g", "relative_intensity": null, "raman_active": true, "kinetic_energy": "F 93%"}, {"frequency_cm-1": 153, "symmetry": "B3u (∥ a)", "relative_intensity": 0, "raman_active": false, "kinetic_energy": "Fe 42%, F 26%, Zn 25%"}, {"frequency_cm-1": 163, "symmetry": "B3g", "relative_intensity": null, "raman_active": true, "kinetic_energy": "O 51%, F 48%"}, {"frequency_cm-1": 170, "symmetry": "Ag", "relative_intensity": null, "raman_active": true, "kinetic_energy": "F 96%"}, {"frequency_cm-1": 179, "symmetry": "B2g", "relative_intensity": null, "raman_active": true, "kinetic_energy": "O 69%, F 20%", "motion": "shifts H₂O groups"}, {"frequency_cm-1": 180, "symmetry": "B2u (∥ b)", "relative_intensity": 1, "raman_active": false, "kinetic_energy": "F 77%"}, {"frequency_cm-1": 180, "symmetry": "B3u (∥ a)", "relative_intensity": 4, "raman_active": false, "kinetic_energy": "F 30%, O 24%, Fe 22%"}, {"frequency_cm-1": 182, "symmetry": "B1u (∥ c)", "relative_intensity": 0, "raman_active": false, "kinetic_energy": "F 69%"}, {"frequency_cm-1": 198, "symmetry": "B1g", "relative_intensity": null, "raman_active": true, "kinetic_energy": "O 72%", "motion": "shifts H₂O groups"}, {"frequency_cm-1": 198, "symmetry": "Au", "relative_intensity": null, "raman_active": false, "kinetic_energy": "F 52%, O 36%"}, {"frequency_cm-1": 206, "symmetry": "B2g", "relative_intensity": null, "raman_active": true, "kinetic_energy": "F 99%"}, {"frequency_cm-1": 214, "symmetry": "Au", "relative_intensity": null, "raman_active": false, "kinetic_energy": "F 41%, O 38%"}, {"frequency_cm-1": 216, "symmetry": "B1g", "relative_intensity": null, "raman_active": true, "kinetic_energy": "F 98%"}, {"frequency_cm-1": 242, "symmetry": "B2u (∥ b)", "relative_intensity": 0, "raman_active": false, "kinetic_energy": "F 85%"}, {"frequency_cm-1": 248, "symmetry": "B3u (∥ a)", "relative_intensity": 8, "raman_active": false, "kinetic_energy": "F 44%, O 39%"}, {"frequency_cm-1": 252, "symmetry": "Ag", "relative_intensity": null, "raman_active": true, "kinetic_energy": "F 92%"}, {"frequency_cm-1": 256, "symmetry": "B2g", "relative_intensity": null, "raman_active": true, "kinetic_energy": "F 80%, O 16%"}, {"frequency_cm-1": 267, "symmetry": "B1u (∥ c)", "relative_intensity": 0, "raman_active": false, "kinetic_energy": "F 90%"}, {"frequency_cm-1": 282, "symmetry": "Ag", "relative_intensity": null, "raman_active": true, "kinetic_energy": "F 85%"}, {"frequency_cm-1": 289, "symmetry": "B2u (∥ b)", "relative_intensity": 3, "raman_active": false, "kinetic_energy": "F 41%, Fe 32%, Zn 20%"}, {"frequency_cm-1": 298, "symmetry": "B3g", "relative_intensity": null, "raman_active": true, "kinetic_energy": "F 98%"}, {"frequency_cm-1": 300, "symmetry": "Au", "relative_intensity": null, "raman_active": false, "kinetic_energy": "F 40%, Zn 32%, Fe 25%"}, {"frequency_cm-1": 301, "symmetry": "B1u (∥ c)", "relative_intensity": 0, "raman_active": false, "kinetic_energy": "F 47%, Fe 29%, Zn 19%"}, {"frequency_cm-1": 309, "symmetry": "B3u (∥ a)", "relative_intensity": 12, "raman_active": false, "kinetic_energy": "F 45%, Fe 31%, Zn 23%"}, {"frequency_cm-1": 335, "symmetry": "B1g", "relative_intensity": null, "raman_active": true, "kinetic_energy": "F 54%, H 46%"}, {"frequency_cm-1": 345, "symmetry": "B3g", "relative_intensity": null, "raman_active": true, "kinetic_energy": "O 71%, F 19%", "motion": "shifts H₂O groups"}, {"frequency_cm-1": 350, "symmetry": "B1u (∥ c)", "relative_intensity": 2, "raman_active": false, "kinetic_energy": "H 40%, Fe 38%"}, {"frequency_cm-1": 356, "symmetry": "B2u (∥ b)", "relative_intensity": 22, "raman_active": false, "kinetic_energy": "H 60%, O 21%", "motion": "turns H₂O groups"}, {"frequency_cm-1": 396, "symmetry": "B2g", "relative_intensity": null, "raman_active": true, "kinetic_energy": "F 98%", "motion": "stretches Fe–F"}, {"frequency_cm-1": 406, "symmetry": "B1g", "relative_intensity": null, "raman_active": true, "kinetic_energy": "H 53%, F 46%"}, {"frequency_cm-1": 406, "symmetry": "Ag", "relative_intensity": null, "raman_active": true, "kinetic_energy": "O 72%, F 20%", "motion": "shifts H₂O groups"}, {"frequency_cm-1": 408, "symmetry": "B1u (∥ c)", "relative_intensity": 8, "raman_active": false, "kinetic_energy": "O 42%, Fe 33%", "motion": "stretches Zn–O"}, {"frequency_cm-1": 433, "symmetry": "B2u (∥ b)", "relative_intensity": 6, "raman_active": false, "kinetic_energy": "O 46%, H 30%, Zn 20%", "motion": "shifts H₂O groups"}, {"frequency_cm-1": 442, "symmetry": "B1u (∥ c)", "relative_intensity": 8, "raman_active": false, "kinetic_energy": "H 55%, Fe 15%"}, {"frequency_cm-1": 461, "symmetry": "B1u (∥ c)", "relative_intensity": 18, "raman_active": false, "kinetic_energy": "F 68%, Fe 31%", "motion": "stretches Fe–F"}, {"frequency_cm-1": 466, "symmetry": "B3g", "relative_intensity": null, "raman_active": true, "kinetic_energy": "F 80%", "motion": "stretches Fe–F"}, {"frequency_cm-1": 466, "symmetry": "B2u (∥ b)", "relative_intensity": 26, "raman_active": false, "kinetic_energy": "F 67%, Fe 31%", "motion": "stretches Fe–F"}, {"frequency_cm-1": 469, "symmetry": "B2g", "relative_intensity": null, "raman_active": true, "kinetic_energy": "H 93%", "motion": "turns H₂O groups"}, {"frequency_cm-1": 469, "symmetry": "B3u (∥ a)", "relative_intensity": 12, "raman_active": false, "kinetic_energy": "F 65%, Fe 22%", "motion": "stretches Fe–F"}, {"frequency_cm-1": 474, "symmetry": "Au", "relative_intensity": null, "raman_active": false, "kinetic_energy": "F 67%, Fe 24%", "motion": "stretches Fe–F"}, {"frequency_cm-1": 500, "symmetry": "B3u (∥ a)", "relative_intensity": 10, "raman_active": false, "kinetic_energy": "F 83%", "motion": "stretches Fe–F"}, {"frequency_cm-1": 532, "symmetry": "Ag", "relative_intensity": null, "raman_active": true, "kinetic_energy": "F 96%", "motion": "stretches Fe–F"}, {"frequency_cm-1": 578, "symmetry": "B3u (∥ a)", "relative_intensity": 6, "raman_active": false, "kinetic_energy": "H 89%", "motion": "turns H₂O groups"}, {"frequency_cm-1": 580, "symmetry": "B2g", "relative_intensity": null, "raman_active": true, "kinetic_energy": "F 94%", "motion": "stretches Fe–F"}, {"frequency_cm-1": 603, "symmetry": "Au", "relative_intensity": null, "raman_active": false, "kinetic_energy": "H 89%", "motion": "turns H₂O groups"}, {"frequency_cm-1": 607, "symmetry": "B3g", "relative_intensity": null, "raman_active": true, "kinetic_energy": "H 92%", "motion": "turns H₂O groups"}, {"frequency_cm-1": 637, "symmetry": "B1g", "relative_intensity": null, "raman_active": true, "kinetic_energy": "H 92%", "motion": "turns H₂O groups"}, {"frequency_cm-1": 658, "symmetry": "B3u (∥ a)", "relative_intensity": 4, "raman_active": false, "kinetic_energy": "H 87%", "motion": "turns H₂O groups"}, {"frequency_cm-1": 674, "symmetry": "Ag", "relative_intensity": null, "raman_active": true, "kinetic_energy": "H 94%", "motion": "turns H₂O groups"}, {"frequency_cm-1": 720, "symmetry": "B2g", "relative_intensity": null, "raman_active": true, "kinetic_energy": "H 92%", "motion": "turns H₂O groups"}, {"frequency_cm-1": 724, "symmetry": "Au", "relative_intensity": null, "raman_active": false, "kinetic_energy": "H 93%", "motion": "turns H₂O groups"}, {"frequency_cm-1": 1645, "symmetry": "B3g", "relative_intensity": null, "raman_active": true, "kinetic_energy": "H 92%", "motion": "bends H₂O groups"}, {"frequency_cm-1": 1653, "symmetry": "B1u (∥ c)", "relative_intensity": 11, "raman_active": false, "kinetic_energy": "H 93%", "motion": "bends H₂O groups"}, {"frequency_cm-1": 1688, "symmetry": "B2u (∥ b)", "relative_intensity": 3, "raman_active": false, "kinetic_energy": "H 93%", "motion": "bends H₂O groups"}, {"frequency_cm-1": 1688, "symmetry": "Ag", "relative_intensity": null, "raman_active": true, "kinetic_energy": "H 93%", "motion": "bends H₂O groups"}, {"frequency_cm-1": 3571, "symmetry": "B2u (∥ b)", "relative_intensity": 14, "raman_active": false, "kinetic_energy": "H 96%", "motion": "stretches O–H symmetrically"}, {"frequency_cm-1": 3574, "symmetry": "Ag", "relative_intensity": null, "raman_active": true, "kinetic_energy": "H 96%", "motion": "stretches O–H symmetrically"}, {"frequency_cm-1": 3578, "symmetry": "B1u (∥ c)", "relative_intensity": 61, "raman_active": false, "kinetic_energy": "H 96%", "motion": "stretches O–H symmetrically"}, {"frequency_cm-1": 3593, "symmetry": "B3g", "relative_intensity": null, "raman_active": true, "kinetic_energy": "H 96%", "motion": "stretches O–H symmetrically"}, {"frequency_cm-1": 3622, "symmetry": "B1g", "relative_intensity": null, "raman_active": true, "kinetic_energy": "H 92%", "motion": "stretches O–H antisymmetrically"}, {"frequency_cm-1": 3629, "symmetry": "B3u (∥ a)", "relative_intensity": 100, "raman_active": false, "kinetic_energy": "H 92%", "motion": "stretches O–H antisymmetrically"}, {"frequency_cm-1": 3631, "symmetry": "Au", "relative_intensity": null, "raman_active": false, "kinetic_energy": "H 92%", "motion": "stretches O–H antisymmetrically"}, {"frequency_cm-1": 3632, "symmetry": "B2g", "relative_intensity": null, "raman_active": true, "kinetic_energy": "H 92%", "motion": "stretches O–H antisymmetrically"}]}, "ground_state": {"method": "r²SCAN+U", "program": "dft", "energy_above_hull_meV_per_atom": 0, "magnetic_order": "antiferromagnetic"}, "notes_on_the_results": {"notes": ["The Born charges, as means over directions and each element's atoms, are 2.35 for Zn, 3.51 for Fe, −0.98 for O, 0.54 for H and −1.22 for F. A line's dipole needn't follow from the mean Born charges, since their principal values run from 0.33 to 0.90 for H and from −2.33 to −0.65 for F.", "The remaining notes are on the crystal's structure and ground state.", "The crystal's relaxation began in space group Imm2 with 26 atoms in the primitive cell, and ended within 0.03 Å of the higher symmetry of space group Imma."]}, "run_times": {"this_property": ["r²SCAN+U finite-difference Γ-point phonons with their ground state (26 atoms, 45 k-points, spin-polarised): 11 min on 16 vCPUs (AMD EPYC).", "r²SCAN+U single point with Berry-phase polarisation, 47 runs (26 atoms, 4×4×4 k-mesh, spin-polarised): 9 to 39 s each on 16 vCPUs, summing to 14 min.", "HSE06 single point (26 atoms, 16 k-points, spin-polarised): 32 s on 16 vCPUs (AMD EPYC).", "HSE06 DFPT permittivity and Born charges with their ground state (26 atoms, 16 k-points, further k-points of its own for the field's response, spin-polarised): 3.5 min on 32 vCPUs (AMD EPYC).", "Together these used 8.8 vCPU-hours."]}}